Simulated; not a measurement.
{"formula": "BiCuO2", "space_group": "P2_1/m", "property": "dielectric response", "method": {"name": "r²SCAN perturbation theory for the field, and r²SCAN+rVV10 finite displacements for the vibrations, at 0 K", "program": "dft", "known_error": "In our tests of r²SCAN on salts of Pb or Bi, without spin–orbit coupling, the static permittivity was typically 17% from the measured one and up to 68% (12 crystals), and no electronic permittivity under 10 was compared with a measurement."}, "notes": ["Our six compounds of Cu had electronic permittivities 15 to 38% too high.", "The indices and the reflectance, at normal incidence, hold well below the gap and above the vibrations, and the polarisability is by Clausius and Mossotti's relation. A single permittivity is a mean over directions, and the single index and the reflectance follow from the mean electronic permittivity. The principal indices are listed lowest first, and the birefringence is their spread.", "Tensors have x along a and y in the plane of a and b, and a Born tensor is that of the atom at its site's listed position, with a row for each direction of the field. An element's sites are numbered in the structure's order.", "The listed frequencies are harmonic, at Γ and transverse, with each degenerate set given once. Stability away from Γ wasn't calculated.", "The remaining notes are on the crystal's structure and ground state.", "r²SCAN binds monovalent Cu in oxides too weakly against divalent Cu and the metal, by about 0.1 eV for each Cu atom in our test against measurement. So it makes Cu₂O unstable against CuO and Cu, though the real one is stable.", "r²SCAN+rVV10 puts Cu's and Ag's filled d levels too high, so such a compound's gap is typically 0.8 to 1.5 eV too narrow, and can close."], "caution": "The crystal's structure or ground state is in some doubt; see the notes after the results.", "structure": {"cell": {"a": 6.019, "b": 3.559, "c": 6.624, "beta": 117.71}, "sites": [["Bi", "2e", 0.0864, 0.25, 0.2723], ["Cu", "2e", 0.4667, 0.25, 0.8393], ["O", "2e", 0.1248, 0.25, 0.6964], ["O", "2e", 0.7994, 0.25, 0.9205]], "relaxed_in": "r²SCAN+rVV10", "starting_structure": "a calculated one from the Materials Project"}, "values": {"static_permittivity": 25.4, "electronic_permittivity": 6.65, "ionic_permittivity": 18.7, "refractive_index": 2.58, "principal_refractive_indices": [2.387, 2.662, 2.679], "birefringence": 0.291, "reflectance_below_the_gap": 0.195, "electronic_polarisability_Å3_per_formula_unit": 9.8, "static_permittivity_tensor": [[13.9, 0, -11.1], [0, 36.4, 0], [-11.1, 0, 25.9]], "electronic_permittivity_tensor": [[5.85, 0, -0.44], [0, 7.18, 0], [-0.44, 0, 6.93]], "born_charges_e": [{"site": "Bi", "mean": 4.25, "tensor": [[3.11, 0, -1.2], [0, 5.21, 0], [-1.2, 0, 4.43]]}, {"site": "Cu", "mean": 0.59, "tensor": [[1.38, 0, 0.48], [0, 0.11, 0], [0.36, 0, 0.28]]}, {"site": "O1", "mean": -2.42, "tensor": [[-2.21, 0, 0.34], [0, -2.99, 0], [0.41, 0, -2.06]]}, {"site": "O2", "mean": -2.42, "tensor": [[-2.28, 0, 0.39], [0, -2.34, 0], [0.43, 0, -2.65]]}], "infrared_active_frequencies_cm-1": [83, 91, 223, 229, 232, 348, 449, 558, 636], "permittivity_that_each_adds": [6.13, 4.94, 3.2, 0.2, 3.13, 0.48, 0.32, 0.01, 0.32], "other_optical_frequencies_cm-1": [62, 92, 126, 133, 139, 173, 308, 319, 376, 407, 605, 648], "highest_polar_longitudinal_frequency_cm-1": 689}, "ground_state": {"method": "r²SCAN+rVV10", "program": "dft", "energy_above_hull_meV_per_atom": 63, "magnetic_order": "none"}, "notes_on_the_results": {"notes": ["Light that passes straight through the layers has indices of 2.414 and 2.679, which differ by 0.265. The least direct gap is only 1.35 eV in r²SCAN, whose gaps are usually too narrow, and spin–orbit coupling is left out, so the electronic permittivity and the figures that follow from it may be far off.", "For a field straight across the layers the static permittivity is 25.9. Of the 18.7 that the ions add to the mean permittivity, 6.13 comes from the vibration at 83 cm⁻¹ (kinetic energy 64% Cu and 29% Bi), 4.94 from that at 91 cm⁻¹ (64% Cu and 29% Bi) and 3.20 from that at 223 cm⁻¹ (77% O and 19% Cu). The polar vibrations' mean frequency, weighted by what each adds and taken over inverse squares, is 108 cm⁻¹.", "The lowest optical vibration's kinetic energy is 99% Bi, and the highest one's 86% O and 14% Cu.", "The structure's symmetry forbids piezoelectricity.", "The remaining notes are on the crystal's structure and ground state.", "Learned potentials relaxed some other structures of this formula and put them higher, and DFT didn't calculate them, so one may still be lower."]}, "run_times": {"this_property": ["r²SCAN+rVV10 finite-difference Γ-point phonons with their ground state (8 atoms, 180 k-points): 49 s on 16 vCPUs (AMD EPYC).", "r²SCAN DFPT permittivity and Born charges with their ground state (8 atoms, 180 k-points, further k-points of its own for the field's response): 20 s on 16 vCPUs (AMD EPYC).", "Together these used 18 vCPU-minutes."]}}